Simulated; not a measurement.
{"formula": "Sr2NpS4", "space_group": "Pbam", "property": "electric field gradients and quadrupole couplings", "method": {"name": "r²SCAN+rVV10", "program": "dft", "known_error": "In our tests on 74 crystals, none a known magnet or with a U, 83 quadrupole couplings lay typically 10% from the measured ones, but small ones can be far off, and in four salts with nearly degenerate d orbitals Fe's Mössbauer splittings were mostly 1.6 to 3 times too large."}, "notes": ["The gradients are for atoms at rest. Vzz is the tensor's principal value of largest size. A coupling is the size of eQVzz/h, for the isotope's tabulated quadrupole moment Q (Stone, IAEA, INDC(NDS)-0833, 2021). A site's number counts its element's sites in the structure's order.", "Spin–orbit coupling is left out, which can move the gradients at and beside Np. In our tests it moved some heavy elements' by next to nothing, and Bi's in Bi₂Se₃ by over half.", "The gradients are those of the magnetic state, whose order, uneven filling of the orbitals or slight distortion can give a site a gradient or an asymmetry that the structure's symmetry forbids. Where it makes a site's atoms differ, the largest is given. An NQR line leaves out the hyperfine field of that order, which would split it.", "The remaining notes are on the crystal's structure and ground state.", "A partly filled 5f shell has several states in r²SCAN, and a calculation can end in one that is up to 0.1 eV per atom above the lowest, with another gap and another ranking of the magnetic orders.", "The ground state's moments on neptunium are the spins alone, without the orbital moments that spin–orbit coupling brings. The real moments on neptunium, and their order, may be quite different, or they may vanish.", "r²SCAN puts the filled 5f levels of neptunium too high and the empty ones too low, so the real gap may be much wider than r²SCAN's.", "r²SCAN+rVV10 can choose the wrong magnetic order, or give one to a crystal that really has none."], "caution": "Some of these results are doubtful; see the notes after them.", "values": {"sites": {"Sr": {"Vzz_1e21_V_per_m2": 3.63, "asymmetry": 0.95, "isotope": "87Sr", "quadrupole_coupling_size_MHz": 26.8, "highest_NQR_line_MHz": 4.12}, "Np": {"Vzz_1e21_V_per_m2": null}, "S1": {"Vzz_1e21_V_per_m2": -0.89, "asymmetry": 0.04, "Vzz_axis": "at 58° to its shortest bond (to Np)", "isotope": "33S", "quadrupole_coupling_size_MHz": 1.5, "highest_NQR_line_MHz": 0.748}, "S2": {"Vzz_1e21_V_per_m2": -0.34, "asymmetry": 0.97, "Vzz_axis": "at 14° to its shortest bond (to Np)", "isotope": "33S", "quadrupole_coupling_size_MHz": 0.566, "highest_NQR_line_MHz": 0.324}}}, "structure": {"cell": {"a": 7.348, "b": 11.994, "c": 4.198}, "sites": [["Sr", "4g", 0.0837, 0.3172, 0], ["Np", "2b", 0, 0, 0.5], ["S", "4g", 0.2303, 0.0486, 0], ["S", "4h", 0.1337, 0.7958, 0.5]], "relaxed_in": "r²SCAN+rVV10", "starting_structure": "a calculated one from the Alexandria database"}, "ground_state": {"method": "r²SCAN+rVV10", "program": "dft", "energy_above_hull_meV_per_atom": null, "magnetic_order": "antiferromagnetic"}, "notes_on_the_results": {"notes": ["In 10²¹ V/m², Vzz comes out as +21.0 (asymmetry 0.55) at Np. That isn't given as a value, since the f shell may be partly filled, and this calculation can't be relied on for which of its orbitals are filled.", "By Löwdin's projections, S1's p orbital along the axis of Vzz holds 1.57 electrons, and the two across it 1.55 each on average; S2's p orbital along the axis of Vzz holds 1.52 electrons, and the two across it 1.59 each on average. These counts move charge from anions to cations, so they compare only between sites with like neighbours, and to about 0.03 electron. In our tests an imbalance of under 0.2 electron followed the gradient poorly.", "Where the asymmetry is near 1, Vzz's sign and axis say little.", "The remaining notes are on the crystal's structure and ground state.", "The gap can differ in other magnetic orders that lie close in energy.", "The f electrons can settle in several states here, and a plain start needn't reach the lowest. So after a first relaxation and search of the magnetic orders, the DFT code searched for it, on coarse settings and with no symmetry imposed. The r²SCAN+rVV10 structure and order were then found again, starting from that search's orbitals. A lower state may still exist, as in a larger cell. The crystal isn't compared with competing phases, since their orbitals weren't searched in that way. The ground state wasn't run with spin–orbit coupling."]}, "run_times": {"this_property": ["r²SCAN+rVV10 single point with electric field gradients (14 atoms, 120 k-points, spin-polarised): 3.6 min on 4 vCPUs (Intel Xeon).", "r²SCAN+rVV10 single point (14 atoms, 120 k-points, spin-polarised): 3.6 min on 4 vCPUs (Intel Xeon).", "Together these used 29 vCPU-minutes."]}}